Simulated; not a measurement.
{"formula": "GdMnO3", "space_group": "Pnma", "property": "relaxed structure and ground state", "method": {"name": "PBE+D3", "program": "dft", "in_general": "The crystal is relaxed with density functional theory in a plane-wave PAW code, using PBE+D3, with spin. That is PBE, a GGA functional, with the D3(BJ) correction for dispersion forces. DFT starts from a learned potential's guess (PET-MAD or PET-OMat) where that lies near the starting structure, and from the starting structure too where the guess goes far. A few collinear magnetic orders are tried wherever a moment survives, and the relaxation keeps the starting symmetry unless such an order lowers it. All this is at 0 K, for perfectly ordered crystals, without zero-point energy, spin–orbit coupling or a Hubbard U.", "caveats": ["The ground state's runs didn't search the filling of the open d or f shell, so a state of lower energy, perhaps with a gap, may have been missed."]}, "values": {"volume_Å3_per_atom": 11.41, "density_g_per_cm3": 7.58, "formation_energy_eV_per_atom": -2.677, "band_gap_eV": 0.0, "magnetic_order": "ferrimagnetic", "net_spin_moment_μB_per_formula_unit": 3.0, "largest_atomic_spin_moment_μB": 6.76}, "structure": {"cell": {"a": 5.659, "b": 7.591, "c": 5.311}, "sites": [["Gd", "4c", 0.0705, 0.25, 0.4827], ["Mn", "4a", 0, 0, 0], ["O", "4c", 0.4709, 0.25, 0.6002], ["O", "8d", 0.193, 0.5512, 0.7006]], "relaxed_in": "PBE+D3", "starting_structure": "a measured one from the Crystallography Open Database", "before_relaxation": {"space_group": "Pnma", "cell": {"a": 5.866, "b": 7.431, "c": 5.318}, "sites": [["Gd", "4c", 0.0807, 0.25, 0.4834], ["Mn", "4a", 0, 0, 0], ["O", "4c", 0.471, 0.25, 0.603], ["O", "8d", 0.1754, 0.5508, 0.7057]]}}, "measured": ["Measured at an unlisted temperature: a = 5.866 Å, b = 7.431 Å and c = 5.318 Å (Mori et al., Materials Letters 54, 238, 2002; COD 1531806). The relaxed volume is 1.6% smaller. In the measured cell, the relaxed fractional coordinates put every atom within 0.11 Å of its measured place."], "notes_on_the_results": {"notes": ["Relaxed GdMnO₃: space group Pnma, 20 atoms in the primitive cell, 11.41 Å³ per atom, 7.58 g/cm³", "Neighbours: Gd has 8 O at 2.29 to 2.65 Å [1 more O at 3.15 Å]. Mn has 6 O (2 at 1.97, 2 at 1.98 and 2 at 2.07 Å) [MnO₆ octahedron]. O1 has 2 Mn at 1.98 Å (147° apart) and 2 Gd at 2.29 and 2.35 Å. O2 has 2 Mn at 1.97 and 2.07 Å (147° apart) and 3 Gd (1 at 2.33, 1 at 2.51 and 1 at 2.65 Å). The shortest Gd–Mn distance is 3.08 Å, Gd–Gd 3.76 Å and Mn–Mn 3.80 Å.", "Formation energy: −2.677 eV per atom, from hcp Gd (space group P6_3/mmc, antiferromagnetic in PBE+D3, unlike the real metal), antiferromagnetic γ-Mn (space group I4/mmm, not its usual form) and O₂ molecules.", "Magnetism: ferrimagnetic, with a net moment of 3.00 μB per formula unit (μ₀M = 0.613 T). Spins are opposed in all of the Gd–Mn pairs at 3.08 Å and in all at 3.21 Å. The pairs of Mn spins that O bridges at over 140° are Mn–O–Mn at 3.80 Å (147°) and 3.88 Å (147°). The moments within atomic spheres, whose radii are about 0.4 of each atom's shortest bond and so grow with it, are Gd 6.76, Mn −3.22, O1 −0.06, O2 −0.06 μB.", "This is the lowest state found from 42 collinear starts. On the structure relaxed from parallel spins, rougher runs with fewer k-points give the states these energies in meV per Gd or Mn atom, by the share of pairs that are opposed: this order (none of Mn–Mn at 3.81 Å, none at 3.88 Å, none of Gd–Gd at 3.76 Å, none at 3.89 Å and all of Gd–Mn at 3.10 Å), −29; none of Mn–Mn at 3.81 Å, none at 3.88 Å, half of Gd–Gd at 3.76 Å, half at 3.89 Å and 3/4 of Gd–Mn at 3.10 Å, −22; none of Mn–Mn at 3.81 Å, none at 3.88 Å, all of Gd–Gd at 3.76 Å, all at 3.89 Å and half of Gd–Mn at 3.10 Å, −15.8; parallel, 0; all of Mn–Mn at 3.81 Å, all at 3.88 Å, all of Gd–Gd at 3.76 Å, all at 3.89 Å and half of Gd–Mn at 3.10 Å, +52. With each relaxed and with the full k-points, this state lies 29 meV per Gd or Mn atom below parallel spins. The list leaves out further states, from −15.2 up.", "Band gap (PBE+D3): none, as the valence and conduction bands overlap, by at least 0.18 eV. The density of states at the Fermi level, averaged over about 0.1 eV, is 0.13 per eV per atom. Its spin polarisation is 100%, in favour of the minority spin. It is a half-metal: the majority spin has a gap of 2.79 eV, with the Fermi level 2.60 eV above the gap's lower edge."]}, "run_times": {"this_calculation": ["PBE+D3 single point, 27 runs (20 atoms, spin-polarised): from 21 s (72 k-points, light settings) to 68 s (90 k-points, light settings) on 4 vCPUs (Intel Xeon), summing to 19 min.", "PBE+D3 single point, 21 runs (spin-polarised): from 7 s to 51 s (both of those: 20 atoms, 90 k-points, light settings) on 16 vCPUs, summing to 6.0 min.", "PBE+D3 relaxation, 5 runs (20 atoms, spin-polarised): from 28 s (160 k-points, 9 steps) to 80 s (180 k-points, 9 steps) on 16 vCPUs, summing to 4.4 min.", "PBE+D3 single point with band energies, 4 runs (20 atoms, 392 k-points, spin-polarised): from 20 s (bands at 45 k-points) to 37 s (bands at 76 k-points) on 16 vCPUs (AMD EPYC), summing to 2.0 min.", "s-dftd3, D3 dispersion energies at several volumes (20 atoms): 1 s on 4 vCPUs (AMD EPYC).", "Together these used 4.6 vCPU-hours."]}}